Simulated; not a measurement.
{"formula": "CsB9H14", "space_group": "P-1", "property": "elastic stiffness", "method": {"name": "r²SCAN, from the stresses under strains of about 1% with the atoms relaxed, at 0 K", "program": "dft", "known_error": "In our tests of r²SCAN on semiconductors and insulators without moments, the bulk modulus was typically 6% from the measured one (167 crystals), and the shear modulus 4%, mostly too high (57)."}, "notes": ["The constants are the independent ones, in Voigt's notation, with x along a and y in the plane of a and b.", "The first three moduli are a polycrystal's, as Hill's means of Reuss's and Voigt's bounds, and they give the sound speeds and the Debye temperature. The hydrostatic bulk modulus is a single crystal's, in the limit of zero pressure. The minimum conductivity is Cahill's estimate of what vibrations alone would carry in the same solid fully disordered, at high temperature, and isn't the crystal's.", "An elastically stable crystal can still have unstable vibrations.", "The remaining notes are on the crystal's structure and ground state.", "The gap in r²SCAN is typically 20 to 30% too narrow, by our tests."], "caution": "Some of these results are doubtful; see the notes after them.", "values": {"bulk_modulus_GPa": 8.7, "shear_modulus_GPa": 3.6, "young_modulus_GPa": 9.4, "poisson_ratio": 0.32, "elastically_stable": true, "elastic_constants_GPa": {"C11": 12.6, "C12": 6.1, "C13": 3.5, "C22": 16.5, "C23": 10.1, "C33": 16.9, "C44": 6.8, "C55": 2.5, "C66": 5.2, "C14": 0.3, "C15": 2.4, "C16": 0.3, "C24": 1.5, "C25": -0.6, "C26": -3.2, "C34": -1.7, "C35": 0.0, "C36": -1.0, "C45": -0.6, "C46": -0.8, "C56": -0.7}, "density_g_per_cm3": 1.68, "hydrostatic_bulk_modulus_GPa": 8.0, "bulk_modulus_bounds_GPa": [8.0, 9.5], "shear_modulus_bounds_GPa": [2.5, 4.7], "universal_anisotropy_index": 4.7, "bulk_over_shear_modulus": 2.46, "young_moduli_along_x_y_z_GPa": [6.1, 5.7, 9.4], "linear_compressibilities_along_x_y_z_per_TPa": [84.4, -0.44, 41.3], "longitudinal_sound_speed_km_per_s": 2.83, "transverse_sound_speed_km_per_s": 1.46, "mean_sound_speed_km_per_s": 1.63, "debye_temperature_K": 225, "minimum_lattice_thermal_conductivity_W_per_m_K": 0.69}, "structure": {"cell": {"a": 5.717, "b": 8.786, "c": 9.808, "alpha": 87.53, "beta": 83.55, "gamma": 81.73}, "sites": [["Cs", "2i", 0.0887, 0.2814, 0.2844], ["B", "2i", 0.1127, 0.1405, 0.7712], ["B", "2i", 0.1391, 0.3148, 0.8521], ["B", "2i", 0.177, 0.3044, 0.6691], ["B", "2i", 0.2571, 0.1292, 0.9183], ["B", "2i", 0.2838, 0.1142, 0.6148], ["B", "2i", 0.3508, 0.9951, 0.7698], ["B", "2i", 0.3819, 0.3851, 0.7531], ["B", "2i", 0.4062, 0.296, 0.9179], ["B", "2i", 0.4655, 0.2757, 0.5813], ["H", "2i", 0.0305, 0.6058, 0.0946], ["H", "2i", 0.0782, 0.9013, 0.2215], ["H", "2i", 0.1806, 0.0809, 1.0268], ["H", "2i", 0.0342, 0.3855, 0.6084], ["H", "2i", 0.199, 0.0683, 0.5213], ["H", "2i", 0.2959, 0.8679, 0.785], ["H", "2i", 0.3385, 0.7318, 0.3821], ["H", "2i", 0.4505, 0.3592, 0.0145], ["H", "2i", 0.4166, 0.5158, 0.7409], ["H", "2i", 0.4303, 0.688, 0.1827], ["H", "2i", 0.4604, 0.3369, 0.4699], ["H", "2i", 0.4401, 0.0028, 0.2321], ["H", "2i", 0.5081, 0.1192, 0.5806], ["H", "2i", 0.482, 0.1473, 0.9281]], "relaxed_in": "r²SCAN", "starting_structure": "a measured one from the Crystallography Open Database"}, "ground_state": {"method": "r²SCAN", "program": "dft", "energy_above_hull_meV_per_atom": 71, "magnetic_order": "none"}, "notes_on_the_results": {"notes": ["The crystal is so anisotropic that its polycrystal's shear modulus, and what follows from that, is only a rough guide."]}, "run_times": {"this_property": ["r²SCAN relaxation in a fixed cell for the elastic constants, 13 runs (48 atoms, 40 k-points): from 10 s (1 step) to 33 s (9 steps) on 16 vCPUs (AMD EPYC), summing to 5.8 min."]}}